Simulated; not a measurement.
{"formula": "FePO4", "space_group": "Pnma", "property": "electronic permittivity and Born charges", "method": {"name": "HSE06 perturbation theory, with the ions held, on the structure from r²SCAN+U (U = 2.5 eV on Fe), in its magnetic order", "program": "dft", "known_error": "In our tests of HSE06 on 15 magnetic insulators, beside four in which it gave no value or didn't finish, the electronic permittivity was typically 6% from the measured one, and no crystal's mean error was much over 10%, except in two compounds of Eu, whose values were 20 and 51% too high."}, "notes": ["The indices and the reflectance, at normal incidence, hold well below the gap and above the vibrations, and the polarisability is by Clausius and Mossotti's relation. A single permittivity is a mean over directions, and the single index and the reflectance follow from the mean electronic permittivity. The principal indices are listed lowest first, and the birefringence is their spread.", "Tensors have x along a and y in the plane of a and b, and a Born tensor is that of the atom at its site's listed position, with a row for each direction of the field. An element's sites are numbered in the structure's order.", "The structure's stability wasn't tested in HSE06.", "The remaining notes are on the crystal's structure and ground state.", "In our tests on oxides, the gap in r²SCAN with a U missed measured ones by 0.5 eV on average, and was about as often too wide as too narrow.", "r²SCAN+U can choose the wrong magnetic order, or give one to a crystal that really has none."], "structure": {"cell": {"a": 9.852, "b": 5.815, "c": 4.807}, "sites": [["Fe", "4c", 0.2258, 0.25, 0.0437], ["P", "4c", 0.4055, 0.25, 0.5964], ["O", "4c", 0.0561, 0.25, 0.8407], ["O", "4c", 0.3811, 0.25, 0.2858], ["O", "8d", 0.1692, 0.5452, 0.2435]], "relaxed_in": "r²SCAN+U (U = 2.5 eV on Fe)", "starting_structure": "a measured one from the Crystallography Open Database"}, "values": {"electronic_permittivity": 3.56, "refractive_index": 1.89, "principal_refractive_indices": [1.866, 1.87, 1.919], "birefringence": 0.053, "reflectance_below_the_gap": 0.094, "electronic_polarisability_Å3_per_formula_unit": 7.56, "electronic_permittivity_tensor": [[3.68, 0, 0], [0, 3.5, 0], [0, 0, 3.48]], "born_charges_e": [{"site": "Fe", "mean": 3.79, "tensor": [[3.84, 0, 0.5], [0, 3.89, 0], [0.16, 0, 3.63]]}, {"site": "P", "mean": 4.05, "tensor": [[4.83, 0, 0.59], [0, 3.48, 0], [-0.47, 0, 3.84]]}, {"site": "O1", "mean": -2.02, "tensor": [[-3.76, 0, -0.23], [0, -1.13, 0], [-0.3, 0, -1.16]]}, {"site": "O2", "mean": -1.89, "tensor": [[-1.83, 0, -1.13], [0, -1.07, 0], [-0.92, 0, -2.77]]}, {"site": "O3", "mean": -1.97, "tensor": [[-1.54, 0.34, -0.4], [0.48, -2.59, -0.3], [-0.54, -0.18, -1.77]]}]}, "measured": ["Measured: refractive index 1.89 (heterosite, at 589 nm, middle principal value, natural mineral, may contain Mn).", "Measured: refractive index 1.86 (heterosite, at 589 nm, least principal value, natural mineral, may contain Mn)."], "ground_state": {"method": "r²SCAN+U", "program": "dft", "energy_above_hull_meV_per_atom": 0, "magnetic_order": "antiferromagnetic"}, "run_times": {"this_property": ["HSE06 single point (24 atoms, 18 k-points, spin-polarised): 74 s on 16 vCPUs (AMD EPYC).", "HSE06 DFPT permittivity and Born charges with their ground state (24 atoms, 18 k-points, spin-polarised): 11 min on 32 vCPUs (AMD EPYC).", "Together these used 6.2 vCPU-hours."]}}